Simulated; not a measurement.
{"formula": "Cs2LiRuBr6", "space_group": "P-3m1", "property": "orbital make-up of the electronic states", "method": {"name": "r²SCAN+rVV10, with Löwdin's projections of the states", "program": "our DFT code", "known_error": "In our tests on 61 crystals, our DFT code and VASP agreed within 0.05 eV on a centre and 1 point on a share nine times in ten, but another choice of orbitals often changes a share by 10 to 60% of itself, and typically moves a centre by 0.1 eV, or by 0.3 for an early metal's d and 0.7 for a metal's p."}, "notes": ["Our DFT code projects the states on free atoms' orbitals, made orthogonal by Löwdin's method, and our own script averages over energy, so counts and shares are approximate.", "A shell's centre is the mean energy of the middle 80% of its filled states, over all its element's atoms, and its marks are the means around their 10% and 90% points. Its count includes its share of the bonds, so a formally empty shell has one too.", "Energies are from the valence-band top, and states are counted down to −12 eV, or −17 for Cs 5p and Br 4p. A shell may have gaps between its marks, so its centre is a mean and needn't be a level. Weight in a distant band can pull a mark far out, and the centre too.", "The shares of the highest filled and the lowest empty state are means over any states that are degenerate with them. Those within 0.3 eV can differ, since a flatter band nearby can outweigh that state.", "The rest of the states lies in shells that aren't named, such as most elements' outer s, or in no orbital, as between the atoms. Most metals' empty p shells aren't projected on, so their neighbours' counts and shares take in part of that weight.", "The empty d shell of Cs isn't projected on, so the other atoms' shares take in part of that weight.", "These states are calculated without spin–orbit coupling, which would split Br 4p and Cs 5p.", "The remaining notes are on the crystal's structure and ground state.", "Without a U, the gap in r²SCAN+rVV10 of a compound with moments on an open d shell can be several times too narrow.", "r²SCAN+rVV10 can choose the wrong magnetic order, or give one to a crystal that really has none."], "caution": "The crystal's structure or ground state is in some doubt; see the notes after the results.", "structure": {"cell": {"a": 7.448, "c": 6.297}, "sites": [["Cs", "2d", "1/3", "2/3", 0.25], ["Li", "1a", 0, 0, 0], ["Ru", "1b", 0, 0, 0.5], ["Br", "6i", 0.1602, 0.8398, 0.7317]], "relaxed_in": "r²SCAN+rVV10", "starting_structure": "a calculated one, made by putting other elements into a structure from the Materials Project or the Crystallography Open Database and relaxing it with the learned potential PET-OMat"}, "values": {"filled_shells": {"Cs 5p": {"electrons_per_atom": 6.0, "centre_eV": -7.76, "lower_mark_eV": -7.8, "upper_mark_eV": -7.6}, "Ru 4d": {"electrons_per_atom": 6.8, "centre_eV": -2.23, "lower_mark_eV": -4.2, "upper_mark_eV": -0.1}, "Br 4p": {"electrons_per_atom": 5.5, "centre_eV": -2.67, "lower_mark_eV": -4.3, "upper_mark_eV": -1.4}}, "shares_within_0.3_eV_of_the_valence_band_top_percent": {"Ru 4d": 68, "Br 4p": 30, "the rest": 2}, "shares_within_0.3_eV_of_the_conduction_band_bottom_percent": {"Ru 4d": 78, "Br 4p": 19, "the rest": 2}, "shares_of_the_highest_filled_state_percent": {"Ru 4d": 66, "Br 4p": 33, "the rest": 1}, "shares_of_the_lowest_empty_state_percent": {"Ru 4d": 79, "Br 4p": 18, "the rest": 3}}, "ground_state": {"method": "r²SCAN+rVV10", "program": "our DFT code", "energy_above_hull_meV_per_atom": 0, "magnetic_order": "antiferromagnetic", "kind_of_order_is_decided_in_this_method": false}, "notes_on_the_results": {"notes": ["The highest energy at which Cs 5p holds most of the states is −7.64 eV, and the next band begins 2.60 eV above that.", "The remaining notes are on the crystal's structure and ground state.", "The magnetic order is undecided, since the lowest states are too close to rank with confidence.", "In its magnetic order, a distortion shifts atoms by up to 0.02 Å, which is averaged out in the structure that is given.", "The ground state leaves out spin–orbit coupling, which is strong on Ru, and can change or remove the moments, and with them the order and any gap."]}, "run_times": {"this_property": ["Our DFT code, r²SCAN+rVV10 single point with density of states (20 atoms, 5×5×5 k-mesh, 9×9×9 k-mesh for the density of states, spin-polarised): 4.5 min on 16 vCPUs (Intel Xeon)."]}}